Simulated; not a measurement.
{"formula": "MgSi2B12", "space_group": "Pnma", "property": "band gap", "method": {"name": "HSE06, without phonons or spin–orbit coupling, but for the values that name the coupling", "program": "dft", "known_error": "In our tests on 150 semiconductors to which it gave 1 to 4 eV, HSE06 missed the measured gap by 0.3 eV on average, and was up to about 1 eV too narrow in ionic ones."}, "notes": ["HSE06's band edges were sought on its k-mesh, at points where the ground state's bands lie at or near their edges, and where its own levels pointed to a narrower gap. So a place that symmetry doesn't fix is usually taken from those bands, and is only rough.", "Coordinates of k are in the reciprocal axes of the conventional cell."], "values": {"band_gap_eV": 2.64, "gap_type": "indirect", "valence_top_at": "near k = (0.25, 0, 0.07)", "conduction_bottom_at": "near k = (0, 0.17, 0)", "least_direct_gap_eV": 2.73, "least_direct_gap_at": "Γ", "band_gap_with_spin_orbit_eV": 2.64}, "structure": {"cell": {"a": 11.003, "b": 6.113, "c": 8.377}, "sites": [["Mg", "4c", 0.0709, 0.25, 0.1589], ["Si", "4c", 0.0817, 0.25, 0.8679], ["Si", "4c", 0.4155, 0.25, 0.1012], ["B", "4c", 0.1007, 0.25, 0.4454], ["B", "4c", 0.1534, 0.25, 0.6487], ["B", "4c", 0.3526, 0.25, 0.3454], ["B", "4c", 0.403, 0.25, 0.5569], ["B", "8d", 0.1693, 0.5148, 0.9668], ["B", "8d", 0.1728, 0.017, 0.5301], ["B", "8d", 0.2082, 0.5919, 0.1662], ["B", "8d", 0.213, 0.091, 0.3335]], "relaxed_in": "r²SCAN", "starting_structure": "a measured one from the Crystallography Open Database"}, "ground_state": {"method": "r²SCAN", "program": "dft", "energy_above_hull_meV_per_atom": 0, "band_gap_eV": 2.11, "magnetic_order": "none"}, "notes_on_the_results": {"notes": ["At their nearest, the two edges' k-points lie 0.23 Å⁻¹ apart.", "Spin–orbit coupling doesn't change the gap in r²SCAN on this structure, and so is taken not to change HSE06's."]}, "run_times": {"this_property": ["HSE06 single point with band energies (60 atoms, 16 k-points, bands at 4 k-points): 39 s on 32 vCPUs (AMD EPYC).", "r²SCAN+SOC single point with band energies (60 atoms, 16 k-points, with a search for the band edges over many further k-points): 34 s on 16 vCPUs (AMD EPYC).", "Together these used 30 vCPU-minutes.", "Of these, the runs added for a study of the band edges with spin–orbit coupling (methods run: r²SCAN+SOC) used 9.1 vCPU-minutes.", "A calculation may also rest on runs that weren't added for it."]}}